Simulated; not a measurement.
{"formula": "CuF2", "space_group": "P2_1/c", "property": "relaxed structure and ground state", "method": {"name": "PBE+D3", "program": "dft", "in_general": "The crystal is relaxed with density functional theory in a plane-wave PAW code, using PBE+D3, with spin. That is PBE, a GGA functional, with the D3(BJ) correction for dispersion forces. DFT starts from a learned potential's guess (PET-MAD or PET-OMat) where that lies near the starting structure, and from the starting structure too where the guess goes far. A few collinear magnetic orders are tried wherever a moment survives, and the relaxation keeps the starting symmetry unless such an order lowers it. All this is at 0 K, for perfectly ordered crystals, without zero-point energy, spin–orbit coupling or a Hubbard U."}, "values": {"volume_Å3_per_atom": 11.97, "density_g_per_cm3": 4.7, "formation_energy_eV_per_atom": -1.451, "band_gap_eV": 0.62, "least_direct_gap_eV": 0.84, "magnetic_order": "antiferromagnetic", "net_spin_moment_μB_per_formula_unit": 0.0, "largest_atomic_spin_moment_μB": 0.63}, "structure": {"cell": {"a": 3.386, "b": 4.584, "c": 5.346, "beta": 120.07}, "sites": [["Cu", "2a", 0, 0, 0], ["F", "4e", 0.2446, 0.2019, 0.791]], "relaxed_in": "PBE+D3", "starting_structure": "a measured one from the Crystallography Open Database", "before_relaxation": {"space_group": "P2_1/c", "cell": {"a": 3.309, "b": 4.569, "c": 5.362, "beta": 121.11}, "sites": [["Cu", "2a", 0, 0, 0], ["F", "4e", 0.2558, 0.2032, 0.7951]]}}, "measured": ["Measured at an unlisted temperature: a = 3.309 Å, b = 4.569 Å, c = 5.362 Å and β = 121.11° (Fischer et al., Journal of Physics and Chemistry of Solids 35, 1683, 1974; COD 1533167). The relaxed volume is 3.5% larger. In the measured cell, the relaxed fractional coordinates put every atom within 0.04 Å of its measured place."], "notes_on_the_results": {"notes": ["Relaxed CuF₂: space group P2_1/c, 6 atoms in the primitive cell, 11.97 Å³ per atom, 4.70 g/cm³", "Neighbours: Cu has 6 F (2 at 1.92, 2 at 1.93 and 2 at 2.40 Å) [CuF₆ octahedron, uneven bonds, angles 78 to 102°]. F has 3 Cu (1 at 1.92, 1 at 1.93 and 1 at 2.40 Å, the nearest two 132° apart). The shortest Cu–Cu distance is 3.39 Å.", "The strongest bonds, judged by their lengths, form a three-dimensional network, which would be layers without the Cu–F bonds of 2.40 Å or more.", "Formation energy: −1.451 eV per atom, from fcc Cu (space group Fm-3m) and F₂ molecules.", "Magnetism: antiferromagnetic, with no net moment. Spins are opposed in all of the Cu–Cu pairs at 3.39 Å and in all at 3.52 Å. The spins form alternating (1 0 −2) layers, 2.5 Å apart. The moments within atomic spheres, whose radii are about 0.4 of each atom's shortest bond and so grow with it, are Cu ±0.63 μB.", "This is the lowest state found from 12 collinear starts. On the structure relaxed from parallel spins, rougher runs with fewer k-points give the states these energies in meV per Cu, by the share of Cu–Cu pairs that are opposed: this order (all at 3.34 Å, all at 3.52 Å and none at 4.56 Å), −29; half at 3.34 Å, all at 3.52 Å and none at 4.56 Å, −24; none at 3.34 Å, all at 3.52 Å and none at 4.56 Å, −17.1; none at 3.34 Å, half at 3.52 Å and all at 4.56 Å, −16.9; parallel, 0. With each relaxed and with the full k-points, this state lies 38 meV per Cu below parallel spins. The list leaves out further states, from −15.8 up. In the list, the state at 0 is a metal.", "Band gap (PBE+D3): 0.62 eV, indirect. The least direct gap is 0.84 eV. That is in the zone of the magnetic cell, which is twice as large as the crystal's primitive cell and folds its bands."]}, "run_times": {"this_calculation": ["PBE+D3 single point, 17 runs: from 4 s (6 atoms, 270 k-points, light settings) to 18 s (6 atoms, 1,232 k-points, spin-polarised) on 4 vCPUs (AMD EPYC), summing to 2.6 min.", "PBE+D3 single point (24 atoms, 80 k-points, spin-polarised, light settings): 5 s on 16 vCPUs (AMD EPYC).", "PBE+D3 relaxation, 4 runs (spin-polarised): from 7 s (12 atoms, 144 k-points, 4 steps) to 27 s (6 atoms, 528 k-points, 9 steps) on 16 vCPUs, summing to 55 s.", "PBE+D3 single point with band energies, 2 runs (12 atoms, 294 k-points, spin-polarised): 6 s (bands at 29 k-points) and 13 s (bands at 227 k-points) on 16 vCPUs.", "s-dftd3, D3 dispersion energies at several volumes (6 atoms): 1 s on 4 vCPUs (AMD EPYC).", "Together these used 32 vCPU-minutes."]}}